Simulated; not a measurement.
{"formula": "NdGeSi", "space_group": "Imma", "property": "plasma frequency and Fermi velocity", "method": {"name": "r²SCAN", "program": "Our DFT code and BoltzTraP2 26.3.1", "known_error": "In our tests on 28 metals, its plasma frequencies missed the measured ones by 13% in the median and were mostly too high, most of all in the magnets Fe and FeSn, at 1.7 and 2.6 times the measured."}, "notes": ["BoltzTraP2 interpolated the bands from 1734 irreducible k-points. The sums over the Fermi surface are at 300 K, without spin–orbit coupling. The plasma frequency is Drude's, unscreened. All electrons are taken to have one mean free path λ, which isn't calculated. Correlations that make electrons heavier are left out.", "The remaining notes are on the crystal's structure and ground state.", "Nd is calculated as trivalent, with its 4f electrons held in the core, so their moment and levels are left out. Its PAW file is pslibrary's, regenerated with an added f projector that was set by agreement with VASP."], "structure": {"cell": {"a": 4.13, "b": 4.154, "c": 15.282}, "sites": [["Nd", "4e", 0, 0.25, 0.1211], ["Ge", "4e", 0, 0.25, 0.7005], ["Si", "4e", 0, 0.25, 0.5372]], "relaxed_in": "r²SCAN", "starting_structure": "a calculated one from the Materials Project"}, "values": {"plasma_frequency_eV": 5.09, "rms_fermi_velocity_1e5_m_per_s": 7.93, "resistivity_times_mean_free_path_1e-16_ohm_m2": 15.8, "lowest_plasma_frequency_eV": 4.01, "highest_plasma_frequency_eV": 6.18, "resistivity_times_mean_free_path_along_best_axis_1e-16_ohm_m2": 11.8, "resistivity_times_mean_free_path_along_worst_axis_1e-16_ohm_m2": 22.5}, "ground_state": {"method": "r²SCAN", "program": "our DFT code", "energy_above_hull_meV_per_atom": 56, "magnetic_order_without_4f_moments": "none"}, "repeats": [{"of": "a sum over the Fermi surface", "report": ["Fermi surface at 300 K, on the structure that our DFT code relaxed, by BoltzTraP2 on VASP's bands in r²SCAN without spin–orbit coupling.", "The plasma frequency is 6.11 eV along c, 4.78 along b and 3.89 along a, with a root mean square of 5.01. The root-mean-square velocity is 7.75 × 10⁵ m/s. On its own k-mesh and at 300 K, this sum has 0.35 states per eV and atom at the Fermi level.", "With one mean free path for all electrons, the resistivity times that path is 11.9 × 10⁻¹⁶ Ω m² along c, 16.9 along b and 23.4 along a, with a harmonic mean of 16.1.", "Each run chooses its own uniform k-mesh, which here has 4,096 points, so part of any difference from another run may be the mesh's.", "The f projector that our DFT code uses for Nd was set by agreement with VASP, so the two codes aren't wholly independent here."], "run_times": {"this_calculation": ["BoltzTraP2, band interpolation and Boltzmann transport, 3 runs (6 atoms): from 9 s (3 bands, 98 irreducible k-points) to 11 s (4 bands, 278 irreducible k-points) on 4 vCPUs (Intel Xeon), summing to 29 s."]}}], "notes_on_the_results": {"notes": ["The plasma frequency is 6.18 eV along c, 4.84 along b and 4.01 along a, with a root mean square of 5.09. On their own k-mesh, these sums have 0.34 states per eV and atom at the Fermi level.", "The resistivity times λ is 11.8 × 10⁻¹⁶ Ω m² along c, 16.7 along b and 22.5 along a, with a harmonic mean of 15.8."]}, "run_times": {"this_property": ["Our DFT code, r²SCAN single point with band energies (6 atoms, 336 k-points, bands at 98 k-points): 12 s on 4 vCPUs (AMD EPYC).", "Our DFT code, r²SCAN single point with band energies, 6 runs (6 atoms, 336 k-points): from 8 s (bands at 278 k-points) to 20 s (bands at 1,734 k-points) on 16 vCPUs (AMD EPYC), summing to 68 s.", "BoltzTraP2, band interpolation and Boltzmann transport, 4 runs (6 atoms): from 7 s (3 bands, 98 irreducible k-points) to 18 s (4 bands, 1,734 irreducible k-points) on 4 vCPUs (Intel Xeon), summing to 42 s.", "Together these used 22 vCPU-minutes."]}}